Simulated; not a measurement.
{"formula": "LaCoIrP2", "space_group": "I-4m2", "property": "orbital make-up of the electronic states", "method": {"name": "r²SCAN, with Löwdin's projections of the states", "program": "our DFT code", "known_error": "In our tests on 61 crystals, our DFT code and VASP agreed within 0.05 eV on a centre and 1 point on a share nine times in ten, but another choice of orbitals often changes a share by 10 to 60% of itself, and typically moves a centre by 0.1 eV, or by 0.3 for an early metal's d and 0.7 for a metal's p."}, "notes": ["Our DFT code projects the states on free atoms' orbitals, made orthogonal by Löwdin's method, and our own script averages over energy, so counts and shares are approximate.", "A shell's centre is the mean energy of the middle 80% of its filled states, over all its element's atoms, and its marks are the means around their 10% and 90% points. Its count includes its share of the bonds, so a formally empty shell has one too.", "Energies are from the Fermi level, and states are counted down to −12 eV, or −17 for La 5d and P 3p. A shell may have gaps between its marks, so its centre is a mean and needn't be a level. Weight in a distant band can pull a mark far out, and the centre too.", "Densities of states are of both spins, and are converged to about 5%, except beside narrow peaks and in dips. Those at the Fermi level are averaged over about 0.1 eV, so beside a steep edge they take in its tail.", "The rest of the states lies in shells that aren't named, such as most elements' outer s, or in no orbital, as between the atoms. Most metals' empty p shells aren't projected on, so their neighbours' counts and shares take in part of that weight.", "The d shell of La is wide enough to take in part of the neighbours' states, so its weight in the filled states and at the Fermi level can be too high.", "The f shell of La is empty in the free atom, so its count is mixed in from other states, and its weight in the filled states and at the Fermi level depends much on the projection.", "These states are calculated without spin–orbit coupling, which would split Ir 5d.", "The remaining notes are on the crystal's structure and ground state.", "r²SCAN puts the magnetic metals Cr, Fe and Co too low in energy beside many of their compounds, so one that has been made can seem unstable, most of all where that element is among its competing phases."], "caution": "The crystal's structure or ground state is in some doubt; see the notes after the results.", "structure": {"cell": {"a": 3.816, "c": 11.749}, "sites": [["La", "2a", 0, 0, 0], ["Co", "2c", 0, 0.5, 0.25], ["Ir", "2d", 0, 0.5, 0.75], ["P", "4e", 0, 0, 0.3584]], "relaxed_in": "r²SCAN", "starting_structure": "a calculated one from the Alexandria database"}, "values": {"filled_shells": {"La 5d": {"electrons_per_atom": 2.2, "centre_eV": -3.1, "lower_mark_eV": null, "upper_mark_eV": -0.4}, "La 4f": {"electrons_per_atom": 0.2, "centre_eV": -1.85, "lower_mark_eV": -5.5, "upper_mark_eV": -0.2}, "Co 3d": {"electrons_per_atom": 7.9, "centre_eV": -2.3, "lower_mark_eV": -4.6, "upper_mark_eV": -1.0}, "Ir 5d": {"electrons_per_atom": 7.8, "centre_eV": -4.37, "lower_mark_eV": -6.7, "upper_mark_eV": -1.6}, "P 3p": {"electrons_per_atom": 3.5, "centre_eV": -4.95, "lower_mark_eV": -7.0, "upper_mark_eV": -1.6}}, "states_at_the_fermi_level_per_eV_per_atom": 0.55, "mean_states_per_eV_per_atom_in_ranges_from_the_fermi_level": {"−1.5 to 0 eV": 0.57, "−0.3 to 0 eV": 0.47, "0 to 0.3 eV": 0.55, "0 to 1.5 eV": 0.67}, "shares_at_the_fermi_level_percent": {"Co 3d": 28, "P 3p": 22, "La 5d": 21, "Ir 5d": 18, "La 4f": 4, "the rest": 7}, "states_at_the_fermi_level_per_eV_per_atom_of_its_element": {"La 5d": 0.59, "La 4f": 0.099, "Co 3d": 0.76, "Ir 5d": 0.5, "P 3p": 0.3}}, "ground_state": {"method": "r²SCAN", "program": "our DFT code", "energy_above_hull_meV_per_atom": 70, "magnetic_order": "antiferromagnetic", "kind_of_order_is_decided_in_this_method": false}, "notes_on_the_results": {"notes": ["Part of La 5d lies far down, among the s bands, which pull its lower mark down to −9.2 eV, so that isn't given as a value.", "Within 1.5 eV of the Fermi level the density of states, per eV and atom and averaged over about 0.1 eV, is highest (0.94) at +0.65 eV. It stays above half of that from −0.13 to +1.18 eV. Within 1.5 eV of the Fermi level it is lowest (0.33) at +1.30 eV.", "The remaining notes are on the crystal's structure and ground state.", "The magnetic order is undecided, since the lowest states are too close to rank with confidence. Only some starts reach its moments, and DFT often gives such a metal moments that the real one lacks, so this one's may not be real."]}, "run_times": {"this_property": ["Our DFT code, r²SCAN single point with density of states (10 atoms, 500 k-points, 2,916-point k-mesh for the density of states, spin-polarised): 2.1 min on 16 vCPUs (AMD EPYC)."]}}